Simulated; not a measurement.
{"formula": "LaFeGeSi", "space_group": "P2_1/m", "property": "magnetic ground state among collinear orders", "method": {"name": "r²SCAN", "program": "dft", "known_error": "On metals of V to Ni other than oxides and halides in our tests, it told rightly whether a magnet has a net moment or is an antiferromagnet in 82 of 96, made strong magnets' net moments 14% too large on average, and gave moments to 13 of 22 that have no magnetic order. Its competing phases and elements may have used any of our builds. Put on one zero, their energies agreed within 0.13 meV per atom in nine of ten, but about one magnetic run in fifty ended in another state."}, "notes": ["The moments are spins alone, and a site's is that within a sphere whose radius is about 0.4 of its atom's shortest bond.", "r²SCAN puts the magnetic metals Cr, Fe and Co too low in energy beside many of their compounds, so one that has been made can seem unstable, most of all where that element is among its competing phases.", "Plain r²SCAN's moments in the antiferromagnetic metals that we tested were about right where the measured ones are large, but 1 to 2 μB too high where those are about 2 μB or less. Plain r²SCAN also gives moments, small or large, to many metals that have no magnetic order."], "caution": "Some of these results are doubtful; see the notes after them.", "values": {"magnetic_order": "antiferromagnetic", "kind_of_order_is_decided_in_this_method": true, "net_moment_μB_per_formula_unit": 0.0, "site_moments_μB": {"Fe": [2.02, -2.02]}, "list_of_orders": [{"order": "the ground state's order (spins opposed in half of the Fe–Fe pairs at 3.08 Å, half at 4.02 Å, all at 4.45 Å and half at 6.86 Å)", "energy_meV_per_magnetic_atom": -168}, {"order": "spins opposed in half of the Fe–Fe pairs at 3.08 Å, half at 4.02 Å, none at 4.45 Å and half at 6.86 Å", "energy_meV_per_magnetic_atom": -151}, {"order": "spins opposed in all of the Fe–Fe pairs at 3.08 Å, all at 4.02 Å, none at 4.45 Å and all at 6.86 Å", "energy_meV_per_magnetic_atom": -144}, {"order": "spins opposed in none of the Fe–Fe pairs at 3.08 Å, all at 4.02 Å, all at 4.45 Å and none at 6.86 Å", "energy_meV_per_magnetic_atom": -121}, {"order": "parallel spins", "energy_meV_per_magnetic_atom": 0}]}, "structure": {"cell": {"a": 4.454, "b": 4.151, "c": 8.487, "beta": 103.52}, "sites": [["La", "2e", 0.1091, 0.25, 0.2083], ["Fe", "2e", 0.3813, 0.25, 0.6052], ["Ge", "2e", 0.446, 0.25, 0.902], ["Si", "2e", 0.8263, 0.25, 0.5044]], "relaxed_in": "r²SCAN", "starting_structure": "a calculated one from the Open Quantum Materials Database"}, "ground_state": {"method": "r²SCAN", "program": "dft", "energy_above_hull_meV_per_atom": 15}, "notes_on_the_results": {"notes": ["By their coarse meshes of k-points, the list's energies can be several meV off.", "Spins are opposed in half of the Fe–Fe pairs at 3.08 Å and in half at 4.02 Å. The spins form alternating (1 1 −2) layers, 2.6 Å apart.", "This is the lowest state found from 24 collinear starts. The list's distances and energies, per Fe, are from rougher runs with fewer k-points, on one structure close to the final one. With the two compared states relaxed and with the full k-points, this state lies 121 meV per Fe below parallel spins. The list leaves out further states, from −114 up.", "By our own fit to the orders' energies, the couplings compete. So a non-collinear order, which this search leaves out, may be lower.", "In its magnetic order, a distortion strains the crystal by up to 0.2% and shifts atoms by up to 0.03 Å, which is averaged out in the structure that is given."]}}